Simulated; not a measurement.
{"formula": "Rb4Ge(P2S6)2", "space_group": "C2/c", "property": "relaxed structure and ground state", "method": {"name": "vdW-DF2", "program": "VASP 6.6.1", "in_general": "The crystal is relaxed with density functional theory in VASP, a plane-wave PAW code, using vdW-DF2, a nonlocal van der Waals functional, with spin. DFT starts from a learned potential's guess (PET-MAD or PET-OMat) where that lies near the starting structure, and from the starting structure too where the guess goes far. A few collinear magnetic orders are tried wherever a moment survives, and the relaxation keeps the starting symmetry unless such an order lowers it. All this is at 0 K, for perfectly ordered crystals, without zero-point energy, spin–orbit coupling or a Hubbard U. VASP gives the energies, forces and stresses, and our own optimiser moves the atoms and the cell, with the stress corrected for the finite cutoff."}, "structure": {"cell": {"a": 12.592, "b": 8.229, "c": 24.275, "beta": 99.91}, "sites": [["Rb", "8f", 0.0958, 0.0781, 0.1868], ["Rb", "8f", 0.1852, 0.4798, 0.5473], ["Ge", "4e", 0, 0.5269, 0.25], ["P", "8f", 0.0936, 0.2932, 0.8738], ["P", "8f", 0.1483, 0.4342, 0.3849], ["S", "8f", 0.0443, 0.3, 0.42], ["S", "8f", 0.0663, 0.3366, 0.6802], ["S", "8f", 0.0715, 0.2124, 0.9486], ["S", "8f", 0.142, 0.3682, 0.2932], ["S", "8f", 0.1866, 0.1626, 0.8294], ["S", "8f", 0.1961, 0.0697, 0.5783]], "relaxed_in": "vdW-DF2", "starting_structure": "a measured one from the Crystallography Open Database", "before_relaxation": {"space_group": "C2/c", "cell": {"a": 12.322, "b": 8.046, "c": 23.574, "beta": 100.62}, "sites": [["Rb", "8f", 0.0935, 0.0725, 0.1861], ["Rb", "8f", 0.1882, 0.4802, 0.5482], ["Ge", "4e", 0, 0.5259, 0.25], ["P", "8f", 0.0905, 0.2996, 0.8719], ["P", "8f", 0.146, 0.4361, 0.3837], ["S", "8f", 0.0431, 0.303, 0.4194], ["S", "8f", 0.0674, 0.343, 0.6817], ["S", "8f", 0.0683, 0.2154, 0.9465], ["S", "8f", 0.1393, 0.3682, 0.2941], ["S", "8f", 0.1826, 0.1726, 0.8266], ["S", "8f", 0.1983, 0.0642, 0.5784]]}}, "values": {"volume_Å3_per_atom": 29.5, "density_g_per_cm3": 2.47, "formation_energy_eV_per_atom": -0.728, "band_gap_eV": 1.64, "least_direct_gap_eV": 1.65, "magnetic_order": "none"}, "measured": ["Measured at an unlisted temperature: a = 12.322 Å, b = 8.046 Å, c = 23.574 Å and β = 100.62° (Morris et al., Journal of the American Chemical Society, 2012; COD 4119039). The relaxed volume is 7.9% larger. In the measured cell, the relaxed fractional coordinates put every atom within 0.11 Å of its measured place."], "notes_on_the_results": {"notes": ["Relaxed Rb₄Ge(P₂S₆)₂: space group C2/c, 42 atoms in the primitive cell, 29.50 Å³ per atom, 2.47 g/cm³", "Neighbours: Rb1 has 9 S at 3.34 to 4.03 Å [1 more S at 4.31 Å]. Rb2 has 10 S at 3.45 to 4.07 Å. Ge has 4 S at 2.31 Å [GeS₄ tetrahedron, angles 105 to 122°]. P1 has 3 S (1 at 2.00, 1 at 2.03 and 1 at 2.24 Å) and 1 P at 2.35 Å. P2 has 3 S (2 at 2.01 and 1 at 2.28 Å, the nearest two 117° apart) and 1 P at 2.35 Å. S1 has 1 P at 2.01 Å and 4 Rb (1 at 3.41, 2 at 3.61 and 1 at 4.07 Å). S2 has 1 P at 2.24 Å, 1 Ge at 2.31 Å (P–S–Ge 96°) and 2 Rb at 3.43 and 3.96 Å. S3 and S6 have 1 P at 2.00 to 2.01 Å and 3 Rb at 3.34 to 3.93 Å. S4 has 1 P at 2.28 Å, 1 Ge at 2.31 Å (P–S–Ge 102°) and 3 Rb (1 at 3.49, 1 at 3.68 and 1 at 3.92 Å). S5 has 1 P at 2.03 Å and 4 Rb (2 at 3.49 to 3.55 and 2 at 3.98 to 4.03 Å). The shortest Rb–P distance is 3.91 Å.", "Formation energy: −0.728 eV per atom, from bcc Rb (space group Im-3m), Ge (space group Fd-3m), black P (space group Cmce; measured enthalpies usually start from red P or else from white P, which lies higher) and orthorhombic S₈ (space group Fddd).", "Magnetism: no moments survive from a start with parallel spins.", "Band gap (vdW-DF2): 1.64 eV, indirect, from a point near k = (0.4, 0.04, −0.56) to a point near k = (0, 0.17, 0). At their nearest, the two edges' k-points lie 0.25 Å⁻¹ apart. The least direct gap is 1.65 eV, at Γ. Here k is in the reciprocal axes of the conventional cell."]}, "run_times": {"this_calculation": ["The learned potential PET-MAD, first guess at the structure, which DFT may not use (42 atoms): 11 s on 4 vCPUs (Intel Xeon).", "VASP, vdW-DF2 single point, 2 runs (42 atoms): 6.0 min (9 k-points, spin-polarised, light settings) and 7.5 min (16 k-points) on 32 vCPUs (AMD EPYC).", "The learned potential PET-OMat, finite-difference Hessian to precondition DFT's relaxation (42 atoms): 11 s on 4 vCPUs (Intel Xeon).", "VASP, vdW-DF2 relaxation (42 atoms, 9 k-points, 6 steps): 30 min on 32 vCPUs (Intel Xeon).", "VASP, vdW-DF2 single point with band energies (42 atoms, 9 k-points, bands at 99 k-points): 28 min on 32 vCPUs (AMD EPYC).", "Together these used 38 vCPU-hours."]}}